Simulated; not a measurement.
{"case": "Fe in place of Ga or In at the interface of In₀.₅Ga₀.₅As on InP(001)", "method": "The results below are calculated by density functional theory, and not measured. Each follows the name of its functional. The learned potential PET-MAD relaxed 100 starting structures. From its lowest and displacements of the best, r²SCAN in our DFT code (PAW, 500 eV, Gaussian smearing of 0.1 eV) relaxed 21 to 0.02 eV/Å on a shifted 3×3 k-mesh, and gave the listed sites' values on 7×7. The cell keeps the clean superlattice's size. HSE06, also in our DFT code, ran on the whole cell at r²SCAN's structures. Its value is its difference from r²SCAN on 2×2, added to r²SCAN's. Taking that on 2×2 with another shift instead moves the energies and shifts that are given by up to 0.01 eV. Band edges are the bulk crystal's in the same functional, placed in the cell by the potential at its atoms. A site has spin only where a moment is given, but HSE06 also allows it on the others that have no wide gap. Nothing has spin–orbit coupling.", "check_against_measurements": "Eight partition energies, of B, P and As between Si or Ge and SiGe and of Be and Zn at junctions on GaAs and InP, were compared with values worked out from measured concentrations, after scaling to the measured alloy where that differed. r²SCAN had the preferred side right in all eight and missed them by 0.05 eV (root mean square), and HSE06 by 0.07 eV, against 0.12 eV for guessing no preference. Arsenic was tested only against Ge, and the values on Si are means over two ordered alloys, of which that with 25% Ge gave P no preference. No measurement tested the segregation energies to the interface itself, the shifts, the offsets, any interstitial, any other dopant or host, or any other sort of junction.", "numerical_checks": "In 13 cases at such junctions, r²SCAN single points in VASP came within 0.02 eV of our DFT code's for one segregation energy each and any shift, and a finer k-mesh moved those by up to 0.02 eV. A longer search found no lower site for that energy. In eight more, with Li, Na, Cu, Br, Tl, Pb, Sc and Cd, r²SCAN in VASP came within 0.03 eV.", "limits": "This is one ordered interface at 0 K, with one dopant atom in each cell. It has no steps, dislocations, vacancies, clusters or second phases, which can dominate a real sample, and nothing tests whether so much of the dopant would dissolve.", "interface": "Calculated figures here are r²SCAN's, unless another method is named. The cell is a coherent (001) superlattice of 28 Å of InP and 31 Å of In₀.₅Ga₀.₅As, in the zinc-blende structure, at r²SCAN's lattice constant of InP (a = 5.907 Å). The In₀.₅Ga₀.₅As is stretched by 0.3% in the plane. The In₀.₅Ga₀.₅As is an ordered stand-in for the random alloy, in which every As has two In and two Ga neighbours. Its cations have the CuAu order, along an axis in the interface's plane. At both interfaces the InP ends in In, which bonds to As. The atoms and the period were relaxed in r²SCAN from the ideal lattice's sites. No intermixed or stepped interface was tried, and there are no dislocations.", "definitions": "The segregation energy is that of the cell with Fe on the lowest site found at the interface, less that with it on the lowest found in one side's interior, both in place of Ga or In. It is negative where the dopant prefers the interface, which reaches from about 4.0 Å under the boundary to 3.0 Å over it. The boundary is the height at which InP, below, meets In₀.₅Ga₀.₅As. The energies in sites count from that lowest site at the interface. Every cell is neutral and has one dopant, so in an interior too the dopants form a sheet. Its carriers can pass to the other side, 1 to 2 nm away, so that reference isn't a bulk crystal's at a set Fermi level. The shift is the rise that the dopant gives to the bands of In₀.₅Ga₀.₅As against those of InP, from the electrostatic potential at each side's deep atoms, followed along its slope to the boundary. Only one of the cell's two interfaces is doped. An offset is the edge of In₀.₅Ga₀.₅As less that of InP. Sites that replace different atoms are compared at the chemical potentials that the crystals InP, InAs and GaAs set. It wasn't tried in place of P or As or as an interstitial, where it may lie lower.", "warnings": ["There is no value at a lower density, so how far the results are from a lone dopant's is untested."], "dopant_density_in_1e14_per_cm2": 1.43, "segregation_energy_eV": {"from the interior of InP": {"r2SCAN": -0.04, "HSE06": -0.03}, "from the interior of In₀.₅Ga₀.₅As": {"r2SCAN": -0.05, "HSE06": -0.07}}, "band_offset_shift_eV": {"r2SCAN": -0.03, "HSE06": -0.01}, "lowest_site_at_the_interface": {"relaxed_in": "r2SCAN", "place": "the third atomic layer of InP", "sort": "in place of In", "height_over_the_boundary_A": -3.8, "neighbours": "4 P at 2.38 Å", "replaces_atom": 65, "moment_muB": {"r2SCAN": 5.0}}, "partition_energy_eV": {"inside In₀.₅Ga₀.₅As less inside InP": {"r2SCAN": 0.01, "HSE06": 0.03}}, "band_offsets_eV": {"r2SCAN": {"clean": {"valence": 0.36, "conduction": -0.4}, "doped": {"valence": 0.33, "conduction": -0.43}}, "HSE06": {"clean": {"valence": 0.4, "conduction": -0.36}, "doped": {"valence": 0.39, "conduction": -0.37}}}, "sites": [{"relaxed_in": "r2SCAN", "place": "the interior of InP", "sort": "in place of In", "height_over_the_boundary_A": -15.6, "neighbours": "4 P at 2.38 Å", "replaces_atom": 33, "moment_muB": {"r2SCAN": 5.0}, "counts_as_the_interface": false, "energy_eV": {"r2SCAN": 0.04, "HSE06": 0.03}}, {"relaxed_in": "r2SCAN", "place": "the seventh atomic layer of InP", "sort": "in place of In", "height_over_the_boundary_A": -9.7, "neighbours": "4 P at 2.38 Å", "replaces_atom": 49, "moment_muB": {"r2SCAN": 5.0}, "counts_as_the_interface": false, "energy_eV": {"r2SCAN": 0.04}}, {"relaxed_in": "r2SCAN", "place": "the third atomic layer of InP", "sort": "in place of In", "height_over_the_boundary_A": -3.8, "neighbours": "4 P at 2.38 Å", "replaces_atom": 65, "moment_muB": {"r2SCAN": 5.0}, "counts_as_the_interface": true, "energy_eV": {"r2SCAN": 0.0, "HSE06": 0.0}, "band_offset_shift_eV": {"r2SCAN": -0.03, "HSE06": -0.01}}, {"relaxed_in": "r2SCAN", "place": "the first atomic layer of InP", "sort": "in place of In", "height_over_the_boundary_A": -0.8, "neighbours": "2 P at 2.37 Å and 2 As at 2.46 Å", "replaces_atom": 73, "moment_muB": {"r2SCAN": 5.0}, "counts_as_the_interface": true, "energy_eV": {"r2SCAN": 0.02, "HSE06": 0.02}, "band_offset_shift_eV": {"r2SCAN": -0.03, "HSE06": -0.02}}, {"relaxed_in": "r2SCAN", "place": "the first atomic layer of InP", "sort": "in place of In", "height_over_the_boundary_A": -0.8, "neighbours": "2 P at 2.37 Å and 2 As at 2.47 Å", "replaces_atom": 75, "moment_muB": {"r2SCAN": 5.0}, "counts_as_the_interface": true, "energy_eV": {"r2SCAN": 0.08}, "band_offset_shift_eV": {"r2SCAN": -0.02}}, {"relaxed_in": "r2SCAN", "place": "the second atomic layer of In₀.₅Ga₀.₅As", "sort": "in place of Ga", "height_over_the_boundary_A": 2.3, "neighbours": "4 As at 2.43 to 2.45 Å", "replaces_atom": 83, "moment_muB": {"r2SCAN": 5.0}, "counts_as_the_interface": true, "energy_eV": {"r2SCAN": 0.06}, "band_offset_shift_eV": {"r2SCAN": 0.01}}, {"relaxed_in": "r2SCAN", "place": "the interior of In₀.₅Ga₀.₅As", "sort": "in place of In", "height_over_the_boundary_A": 14.0, "neighbours": "4 As at 2.46 Å", "replaces_atom": 113, "moment_muB": {"r2SCAN": 5.0}, "counts_as_the_interface": false, "energy_eV": {"r2SCAN": 0.1}}, {"relaxed_in": "r2SCAN", "place": "the interior of In₀.₅Ga₀.₅As", "sort": "in place of Ga", "height_over_the_boundary_A": 14.0, "neighbours": "4 As at 2.45 Å", "replaces_atom": 115, "moment_muB": {"r2SCAN": 5.0}, "counts_as_the_interface": false, "energy_eV": {"r2SCAN": 0.05, "HSE06": 0.07}}], "change_in_an_electrons_potential_energy": {"about": "In r²SCAN, with the dopant on that lowest site: the median over the other atoms in slices of 4 Å, against the deep atoms of InP.", "height_over_the_boundary_A": [-26, -22, -19, -14, -10, -6, -2, 2, 6, 10, 14, 18, 22, 26, 29], "eV": [-0.01, 0.0, 0.0, 0.0, 0.01, 0.04, 0.02, 0.0, -0.01, -0.01, -0.01, -0.01, -0.01, -0.01, 0.0]}, "structures": {"about": "Cartesian positions in Å, both relaxed in r²SCAN. The doped one has the lowest site at the interface, and began from PET-MAD's relaxed structure. Atoms count from 1.", "cell": [[8.3534, 0.0, 0.0], [0.0, 8.3534, 0.0], [0.0, 0.0, 59.037]], "boundary_z": 28.12, "clean": ["In 0.000 0.000 0.768", "In 4.177 4.177 0.768", "In 4.176 0.000 0.716", "In 0.000 4.177 0.716", "P 2.101 0.021 2.221", "P 6.277 4.197 2.221", "P 6.252 -0.022 2.221", "P 2.076 4.154 2.221", "In 2.088 2.088 3.721", "In 6.265 6.264 3.720", "In 2.088 6.264 3.679", "In 6.265 2.088 3.679", "P 4.186 2.090 5.176", "P 0.010 6.267 5.176", "P 4.166 6.262 5.176", "P -0.011 2.085 5.176", "In 0.000 -0.001 6.656", "In 4.176 4.176 6.656", "In 4.176 -0.001 6.651", "In 0.000 4.176 6.650", "P 2.089 0.001 8.130", "P 6.266 4.178 8.130", "P 6.264 -0.003 8.130", "P 2.087 4.174 8.130", "In 2.088 2.087 9.609", "In 6.265 6.264 9.609", "In 2.088 6.264 9.604", "In 6.264 2.088 9.604", "P 4.177 2.088 11.083", "P 0.001 6.264 11.083", "P 4.175 6.264 11.083", "P -0.002 2.087 11.083", "In -0.001 -0.001 12.560", "In 4.176 4.176 12.560", "In 4.176 -0.001 12.560", "In 0.000 4.176 12.560", "P 2.088 -0.001 14.037", "P 6.264 4.176 14.037", "P 6.265 -0.001 14.037", "P 2.088 4.176 14.037", "In 2.088 2.088 15.514", "In 6.264 6.264 15.514", "In 2.088 6.264 15.514", "In 6.264 2.088 15.514", "P 4.176 2.087 16.990", "P -0.001 6.263 16.990", "P 4.176 6.265 16.990", "P 0.000 2.089 16.990", "In -0.001 -0.001 18.465", "In 4.176 4.176 18.465", "In 4.176 -0.001 18.469", "In -0.001 4.176 18.469", "P 2.085 -0.002 19.944", "P 6.262 4.175 19.944", "P 6.267 0.001 19.944", "P 2.090 4.178 19.944", "In 2.087 2.088 21.418", "In 6.264 6.265 21.418", "In 2.088 6.265 21.423", "In 6.264 2.088 21.423", "P 4.173 2.078 22.897", "P -0.004 6.255 22.897", "P 4.178 6.275 22.898", "P 0.002 2.098 22.898", "In -0.001 0.000 24.353", "In 4.175 4.177 24.353", "In 4.176 0.000 24.395", "In -0.001 4.177 24.395", "P 2.066 -0.012 25.853", "P 6.242 4.165 25.853", "P 6.285 0.013 25.853", "P 2.109 4.189 25.853", "In 2.088 2.089 27.306", "In 6.264 6.266 27.306", "In 2.088 6.266 27.358", "In 6.265 2.089 27.358", "As 4.150 1.977 28.914", "As -0.026 6.154 28.914", "As 4.202 6.379 28.914", "As 0.026 2.202 28.914", "In -0.002 0.001 30.340", "In 4.175 4.178 30.341", "Ga 4.175 0.001 30.397", "Ga -0.001 4.178 30.397", "As 2.157 -0.106 31.833", "As 6.334 4.071 31.833", "As 6.193 0.108 31.834", "As 2.017 4.284 31.834", "In 2.087 2.089 33.274", "In 6.263 6.266 33.274", "Ga 2.087 6.266 33.320", "Ga 6.264 2.090 33.320", "As 4.248 2.003 34.763", "As 0.071 6.180 34.763", "As 4.103 6.353 34.763", "As -0.073 2.176 34.763", "In -0.001 0.001 36.225", "In 4.175 4.178 36.225", "Ga 4.176 0.001 36.231", "Ga -0.001 4.178 36.231", "As 2.169 -0.085 37.693", "As 6.346 4.092 37.693", "As 6.182 0.087 37.693", "As 2.005 4.264 37.694", "In 2.087 2.089 39.156", "In 6.264 6.266 39.156", "Ga 2.087 6.266 39.161", "Ga 6.264 2.089 39.162", "As 4.258 2.006 40.624", "As 0.081 6.183 40.624", "As 4.094 6.350 40.624", "As -0.083 2.173 40.624", "In -0.001 0.001 42.090", "In 4.176 4.178 42.090", "Ga 4.175 0.001 42.090", "Ga -0.001 4.178 42.090", "As 2.171 -0.082 43.555", "As 6.347 4.094 43.555", "As 6.181 0.084 43.555", "As 2.004 4.261 43.555", "In 2.088 2.089 45.021", "In 6.264 6.266 45.021", "Ga 2.088 6.266 45.021", "Ga 6.265 2.089 45.021", "As 4.260 2.006 46.486", "As 0.083 6.183 46.486", "As 4.093 6.348 46.487", "As -0.084 2.171 46.487", "In -0.001 0.000 47.954", "In 4.176 4.177 47.954", "Ga 4.176 0.000 47.950", "Ga -0.001 4.177 47.950", "As 2.174 -0.081 49.417", "As 6.350 4.095 49.417", "As 6.178 0.083 49.417", "As 2.002 4.259 49.417", "In 2.088 2.089 50.886", "In 6.265 6.266 50.885", "Ga 2.088 6.265 50.879", "Ga 6.265 2.089 50.880", "As 4.263 2.015 52.348", "As 0.086 6.192 52.348", "As 4.090 6.338 52.348", "As -0.087 2.161 52.348", "In 0.000 0.000 53.837", "In 4.177 4.176 53.837", "Ga 4.176 0.000 53.791", "Ga 0.000 4.176 53.791", "As 2.195 -0.071 55.278", "As 6.372 4.106 55.278", "As 6.158 0.070 55.277", "As 1.981 4.247 55.277", "In 2.088 2.088 56.770", "In 6.265 6.265 56.770", "Ga 2.088 6.264 56.714", "Ga 6.265 2.088 56.714", "As 4.289 2.114 58.197", "As 0.112 6.291 58.197", "As 4.064 6.239 58.197", "As -0.112 2.062 58.197"], "doped": ["In 0.013 -0.044 0.710", "In 4.189 4.133 0.710", "In 4.189 -0.044 0.658", "In 0.013 4.133 0.658", "P 2.113 -0.023 2.166", "P 6.290 4.154 2.165", "P 6.265 -0.065 2.166", "P 2.089 4.111 2.165", "In 2.101 2.045 3.669", "In 6.277 6.221 3.669", "In 2.101 6.221 3.627", "In 6.277 2.045 3.627", "P 4.199 2.047 5.128", "P 0.023 6.223 5.127", "P 4.179 6.218 5.128", "P 0.003 2.042 5.127", "In 0.012 -0.044 6.609", "In 4.189 4.133 6.612", "In 4.189 -0.044 6.605", "In 0.012 4.133 6.605", "P 2.101 -0.042 8.086", "P 6.280 4.135 8.089", "P 6.277 -0.046 8.086", "P 2.099 4.130 8.089", "In 2.099 2.043 9.569", "In 6.279 6.222 9.569", "In 2.099 6.222 9.565", "In 6.279 2.043 9.565", "P 4.190 2.043 11.044", "P 0.013 6.224 11.049", "P 4.188 6.223 11.044", "P 0.011 2.041 11.049", "In 0.012 -0.044 12.535", "In 4.189 4.133 12.519", "In 4.189 -0.044 12.526", "In 0.012 4.132 12.524", "P 2.105 -0.043 14.012", "P 6.274 4.133 13.999", "P 6.273 -0.044 14.012", "P 2.103 4.133 13.999", "In 2.106 2.051 15.485", "In 6.272 6.215 15.485", "In 2.106 6.215 15.485", "In 6.272 2.051 15.485", "P 4.189 2.057 16.975", "P 0.012 6.215 16.953", "P 4.189 6.209 16.975", "P 0.012 2.052 16.953", "In 0.012 -0.044 18.418", "In 4.188 4.133 18.483", "In 4.188 -0.044 18.436", "In 0.012 4.133 18.441", "P 2.091 -0.045 19.897", "P 6.298 4.132 19.947", "P 6.285 -0.042 19.897", "P 2.079 4.134 19.947", "In 2.068 2.021 21.402", "In 6.306 6.246 21.402", "In 2.069 6.246 21.406", "In 6.306 2.021 21.406", "P 4.185 2.030 22.831", "P 0.009 6.342 22.943", "P 4.190 6.236 22.831", "P 0.013 1.926 22.942", "Fe 0.011 -0.043 24.278", "In 4.188 4.133 24.268", "In 4.187 -0.043 24.325", "In 0.011 4.135 24.293", "P 1.953 -0.057 25.645", "P 6.260 4.122 25.750", "P 6.421 -0.029 25.645", "P 2.116 4.145 25.750", "In 2.076 2.016 27.155", "In 6.300 6.251 27.154", "In 2.075 6.250 27.206", "In 6.301 2.017 27.206", "As 4.163 1.911 28.745", "As -0.016 6.114 28.791", "As 4.213 6.355 28.745", "As 0.038 2.152 28.791", "In 0.012 -0.044 30.218", "In 4.188 4.133 30.158", "Ga 4.188 -0.044 30.257", "Ga 0.012 4.133 30.265", "As 2.175 -0.151 31.703", "As 6.334 4.025 31.685", "As 6.201 0.062 31.702", "As 2.043 4.239 31.685", "In 2.106 2.049 33.138", "In 6.271 6.216 33.138", "Ga 2.108 6.217 33.185", "Ga 6.270 2.047 33.184", "As 4.260 1.959 34.638", "As 0.085 6.131 34.624", "As 4.117 6.304 34.638", "As -0.061 2.134 34.624", "In 0.012 -0.045 36.089", "In 4.189 4.132 36.105", "Ga 4.188 -0.045 36.107", "Ga 0.012 4.132 36.102", "As 2.179 -0.130 37.568", "As 6.361 4.046 37.572", "As 6.198 0.041 37.568", "As 2.016 4.217 37.572", "In 2.099 2.042 39.037", "In 6.278 6.221 39.037", "Ga 2.098 6.221 39.042", "Ga 6.278 2.043 39.042", "As 4.270 1.960 40.508", "As 0.093 6.138 40.511", "As 4.107 6.304 40.508", "As -0.070 2.126 40.511", "In 0.012 -0.045 41.981", "In 4.188 4.132 41.978", "Ga 4.188 -0.045 41.979", "Ga 0.012 4.132 41.980", "As 2.184 -0.128 43.450", "As 6.359 4.049 43.449", "As 6.193 0.038 43.450", "As 2.018 4.215 43.449", "In 2.101 2.044 44.920", "In 6.276 6.220 44.919", "Ga 2.100 6.220 44.919", "Ga 6.276 2.044 44.919", "As 4.272 1.962 46.390", "As 0.095 6.139 46.389", "As 4.105 6.302 46.390", "As -0.071 2.126 46.389", "In 0.012 -0.045 47.862", "In 4.189 4.132 47.862", "Ga 4.189 -0.045 47.857", "Ga 0.012 4.132 47.857", "As 2.186 -0.126 49.329", "As 6.363 4.051 49.329", "As 6.192 0.037 49.329", "As 2.015 4.214 49.329", "In 2.100 2.044 50.802", "In 6.277 6.221 50.802", "Ga 2.100 6.221 50.796", "Ga 6.277 2.044 50.796", "As 4.275 1.972 52.269", "As 0.098 6.149 52.269", "As 4.103 6.293 52.269", "As -0.074 2.116 52.269", "In 0.012 -0.044 53.762", "In 4.189 4.133 53.762", "Ga 4.189 -0.044 53.716", "Ga 0.012 4.132 53.716", "As 2.207 -0.114 55.207", "As 6.384 4.063 55.207", "As 6.171 0.026 55.207", "As 1.994 4.203 55.207", "In 2.101 2.044 56.704", "In 6.278 6.221 56.704", "Ga 2.101 6.221 56.648", "Ga 6.277 2.044 56.648", "As 4.301 2.070 58.135", "As 0.125 6.247 58.135", "As 4.077 6.195 58.134", "As -0.100 2.018 58.135"]}, "run_times": ["r²SCAN relaxation in our DFT code (160 atoms): 236 s on 16 vCPUs (AMD EPYC).", "search of the dopant's sites with the learned potential PET-MAD (160 atoms): 166 s on 16 vCPUs (Intel Xeon).", "r²SCAN relaxation in our DFT code, 21 runs (160 atoms): 374 to 876 s each on 32 vCPUs (AMD EPYC).", "r²SCAN single point in our DFT code, 12 runs (2 to 160 atoms): 6 to 270 s each on 16 vCPUs (AMD EPYC).", "r²SCAN single point in our DFT code, 8 runs (160 atoms): 539 to 2,358 s each on 60 vCPUs (AMD EPYC, Intel Xeon).", "r²SCAN single point in our DFT code (160 atoms): 467 s on 32 vCPUs (AMD EPYC).", "HSE06 single point in our DFT code, 2 runs (160 atoms): 180 to 208 s each on 32 vCPUs (AMD EPYC).", "HSE06 single point in our DFT code, 8 runs (160 atoms): 262 to 842 s each on 60 vCPUs (AMD EPYC, Intel Xeon).", "HSE06 single point in our DFT code, 2 runs (2 atoms): 9 to 14 s each on 16 vCPUs (AMD EPYC).", "r²SCAN band edges of a bulk crystal in our DFT code, 4 runs (2 to 8 atoms): 5 to 19 s each on 16 vCPUs (AMD EPYC).", "HSE06 band edges of a bulk crystal in our DFT code, 2 runs (2 to 8 atoms): 9 to 37 s each on 16 vCPUs (AMD EPYC)."]}